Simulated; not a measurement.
{"formula": "CsRbMnF6", "space_group": "F-43m", "property": "relaxed structure and formation energy", "method": {"name": "r²SCAN+U (U = 1.7 eV on Mn)", "program": "dft", "known_error": "On oxides and halides with a U in our tests, it missed measured formation enthalpies by 0.03 eV per atom and volumes by 1% on average. Its competing phases and elements may have used any of our builds. Put on one zero, their energies agreed within 0.13 meV per atom in nine of ten, but about one magnetic run in fifty ended in another state."}, "notes": ["A learned potential took the relaxation's first steps, and DFT finished it. No distortion of lower symmetry was looked for, except any that an order of spins or orbitals brings, so the crystal may be unstable against one.", "The hull is built from a list of measured and predicted phases of these elements, in the same method. Most of those were relaxed by a learned potential and then loosely by DFT, which in a few left the potential's cell as it was.", "The energies of the metals with a U, and of O₂, F₂ and Cl₂, each have a shift that is fitted to measured formation enthalpies.", "In our tests on fluorides of Cr and Co, the method favoured the metal's higher valence by about 0.2 eV per metal atom, which bears on the energy above the hull.", "The formation energy is relative to bcc Cs, bcc Rb, Mn's fitted energy and F₂'s fitted energy.", "Our list of phases has no other structure of this formula, so none was compared.", "The relaxed crystal is itself among the listed phases, one from the Materials Project.", "In our tests on five chlorides and bromides, the gap in r²SCAN with a U was up to 1.5 eV too narrow. We have tested no fluoride, whose gap may be several eV too narrow.", "r²SCAN+U can choose the wrong magnetic order, or give one to a crystal that really has none."], "caution": "Some of these results are doubtful; see the notes after them.", "structure": {"cell": {"a": 8.745}, "sites": [["Cs", "4a", 0, 0, 0], ["Rb", "4b", 0.5, 0.5, 0.5], ["Mn", "4c", 0.25, 0.25, 0.25], ["F", "24g", 0.0425, 0.25, 0.25]], "relaxed_in": "r²SCAN+U (U = 1.7 eV on Mn)", "before_relaxation": {"source": "a calculated one from the Materials Project", "space_group": "F-43m", "cell": {"a": 8.927}, "sites": [["Cs", "4a", 0, 0, 0], ["Rb", "4b", 0.5, 0.5, 0.5], ["Mn", "4c", 0.25, 0.25, 0.25], ["F", "24g", 0.0428, 0.25, 0.25]]}}, "values": {"formation_energy_eV_per_atom": -2.939, "energy_above_hull_meV_per_atom": 7, "band_gap_eV": 4.01, "gap_is_direct": false, "least_direct_gap_eV": 4.13, "density_g_per_cm3": 3.85, "volume_Å3_per_atom": 18.58, "magnetic_order": "ferromagnetic", "kind_of_order_is_decided_in_this_method": false, "net_moment_μB_per_formula_unit": 3.0, "dimensions_of_bonding": 3, "is_polar": false, "nearest_neighbours_Å": {"Mn–F": 1.81, "Cs–F": 3.11, "Rb–F": 3.11}, "neighbours": {"Cs": "12 F at 3.11 Å [distorted CsF₁₂ cuboctahedron]", "Rb": "12 F at 3.11 Å [distorted RbF₁₂ cuboctahedron]", "Mn": "6 F at 1.81 Å [MnF₆ octahedron]", "F": "1 Mn at 1.81 Å, 2 Cs at 3.11 Å and 2 Rb at 3.11 Å"}, "shortest_distances_of_other_pairs_Å": {"Cs–Mn": 3.79, "Rb–Mn": 3.79}, "lowest_mixture_of_other_formulas": [{"formula": "Cs2MnF6", "space_group": "Fm-3m", "share_of_atoms": 0.5, "formation_energy_eV_per_atom": -2.954, "structure_is_from": "the Materials Project"}, {"formula": "Rb2MnF6", "space_group": "Fm-3m", "share_of_atoms": 0.5, "formation_energy_eV_per_atom": -2.939, "structure_is_from": "the Materials Project"}], "energy_above_that_mixture_meV_per_atom": 7}, "notes_on_the_results": {"notes": ["Another state ties with parallel spins, which are shown by convention.", "The lowest orders that were compared lie within 1 meV per magnetic atom of each other, so in this method the crystal would order only below about 10 K, if at all, unless other pairs of spins couple more strongly.", "The magnetic order is undecided, since the lowest states are too close to rank with confidence.", "The gap depends on the order: in r²SCAN+U and on the same k-points, another state, with opposed spins and no net moment, has a gap that is 0.11 eV wider.", "Occupations of the d shells' natural orbitals, out of 1 for each spin, with U = 1.7 eV on Mn: Mn, majority 0.99 × 3, 0.40 × 2 and minority 0.29 × 2, 0.13 × 3.", "The band gap is indirect, from Γ to X. Both edges of the gap belong to the majority spin. The least direct gap within one spin lies at X."]}, "run_times": {"relaxation_and_ground_state": ["r²SCAN+U single point, 6 runs (spin-polarised): from 10 s (9 atoms, 4×4×4 k-mesh, light settings) to 70 s (18 atoms, 108 k-points) on 4 vCPUs (Intel Xeon), summing to 2.6 min.", "r²SCAN+U relaxation (9 atoms, 4×4×4 k-mesh, spin-polarised, 5 steps): 23 s on 4 vCPUs (Intel Xeon).", "r²SCAN+U single point (9 atoms, 4×4×4 k-mesh, light settings): 12 s on 4 vCPUs (Intel Xeon).", "r²SCAN+U single point with band energies, 3 runs (9 atoms, 6×6×6 k-mesh, spin-polarised): from 33 s (bands at 11 k-points) to 46 s (bands at 32 k-points) on 4 vCPUs (Intel Xeon), summing to 1.9 min.", "Together these used 20 vCPU-minutes."]}}